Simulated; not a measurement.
{"formula": "Y4Mg3Ru", "space_group": "P4/mmm", "property": "plasma frequency and Fermi velocity", "method": {"name": "r²SCAN", "program": "The DFT code and BoltzTraP2 26.3.1", "known_error": "In our tests on 28 metals, its plasma frequencies missed the measured ones by 13% in the median and were mostly too high, most of all in the magnets Fe and FeSn, at 1.7 and 2.6 times the measured."}, "notes": ["BoltzTraP2 interpolated the bands from 255 irreducible k-points. The sums over the Fermi surface are at 300 K, without spin–orbit coupling. The plasma frequency is Drude's, unscreened. All electrons are taken to have one mean free path λ, which isn't calculated. Correlations that make electrons heavier are left out.", "These are the figures of the magnetic order that is given, and can change much with that order."], "caution": "The crystal's structure or ground state is in some doubt; see the notes after the results.", "structure": {"cell": {"a": 3.537, "c": 16.414}, "sites": [["Y", "2g", 0, 0, 0.1312], ["Y", "2g", 0, 0, 0.4021], ["Mg", "1c", 0.5, 0.5, 0], ["Mg", "2h", 0.5, 0.5, 0.2621], ["Ru", "1d", 0.5, 0.5, 0.5]], "relaxed_in": "r²SCAN", "starting_structure": "a calculated one from the Alexandria database"}, "values": {"plasma_frequency_eV": 3.27, "rms_fermi_velocity_1e5_m_per_s": 3.79, "resistivity_times_mean_free_path_1e-16_ohm_m2": 19.4, "lowest_plasma_frequency_eV": 3.15, "highest_plasma_frequency_eV": 3.32, "resistivity_times_mean_free_path_along_best_axis_1e-16_ohm_m2": 19.3, "resistivity_times_mean_free_path_along_worst_axis_1e-16_ohm_m2": 19.4, "spin_polarisation_of_current_percent": -3}, "ground_state": {"method": "r²SCAN", "program": "dft", "energy_above_hull_meV_per_atom": 21, "magnetic_order": "ferromagnetic", "kind_of_order_is_decided_in_this_method": false}, "notes_on_the_results": {"notes": ["The plasma frequency is 3.32 eV in the ab plane and 3.15 along c, with a root mean square of 3.27.", "The resistivity times λ is 19.3 × 10⁻¹⁶ Ω m² in the ab plane and 19.4 along c, with a harmonic mean of 19.4.", "The mean plasma frequency is 2.27 eV for the majority spin and 2.35 eV for the minority spin, which add in squares. In these sums the two spins have 0.40 and 0.33 states per eV and atom, with root-mean-square velocities of 3.57 and 4.03 × 10⁵ m/s. With one relaxation time, the current's spin polarisation is 3%, in favour of the minority spin.", "The remaining notes are on the crystal's structure and ground state.", "The magnetic order is undecided, since the lowest states are too close to rank with confidence. DFT often gives a metal weak moments that the real one lacks, so this one's may not be real."]}, "run_times": {"this_property": ["r²SCAN single point with band energies, 5 runs (8 atoms, 400 k-points, spin-polarised): from 12 s (bands at 45 k-points) to 27 s (bands at 320 k-points) on 16 vCPUs (AMD EPYC), summing to 1.7 min.", "BoltzTraP2, band interpolation and Boltzmann transport, 3 runs (8 atoms): from 4 s (12 bands, 45 irreducible k-points) to 5 s (14 bands, 255 irreducible k-points) on 4 vCPUs (AMD EPYC), summing to 13 s.", "Together these used 28 vCPU-minutes."]}}